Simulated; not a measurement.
{"formula": "Nb4RhPt3", "space_group": "P4/mmm", "property": "orbital make-up of the electronic states", "method": {"name": "r²SCAN, with Löwdin's projections of the states", "program": "our DFT code", "known_error": "In our tests on 61 crystals, our DFT code and VASP agreed within 0.05 eV on a centre and 1 point on a share nine times in ten, but another choice of orbitals often changes a share by 10 to 60% of itself, and typically moves a centre by 0.1 eV, or by 0.3 for an early metal's d and 0.7 for a metal's p."}, "notes": ["Our DFT code projects the states on free atoms' orbitals, made orthogonal by Löwdin's method, and our own script averages over energy, so counts and shares are approximate.", "A shell's centre is the mean energy of the middle 80% of its filled states, over all its element's atoms, and its marks are the means around their 10% and 90% points. Its count includes its share of the bonds, so a formally empty shell has one too.", "Energies are from the Fermi level, and states are counted down to −12 eV, or −17 for Nb 4d. A shell may have gaps between its marks, so its centre is a mean and needn't be a level. Weight in a distant band can pull a mark far out, and the centre too.", "Densities of states are of both spins, and are converged to about 5%, except beside narrow peaks and in dips. Those at the Fermi level are averaged over about 0.1 eV, so beside a steep edge they take in its tail.", "The rest of the states lies in shells that aren't named, such as most elements' outer s, or in no orbital, as between the atoms. Most metals' empty p shells aren't projected on, so their neighbours' counts and shares take in part of that weight.", "These states are calculated without spin–orbit coupling, which would split Pt 5d."], "caution": "The crystal's structure or ground state is in some doubt; see the notes after the results.", "values": {"filled_shells": {"Nb 4d": {"electrons_per_atom": 4.2, "centre_eV": -2.51, "lower_mark_eV": -5.6, "upper_mark_eV": -0.4}, "Rh 4d": {"electrons_per_atom": 8.2, "centre_eV": -3.0, "lower_mark_eV": -4.6, "upper_mark_eV": -1.1}, "Pt 5d": {"electrons_per_atom": 8.8, "centre_eV": -4.17, "lower_mark_eV": -5.9, "upper_mark_eV": -2.0}}, "states_at_the_fermi_level_per_eV_per_atom": 0.66, "mean_states_per_eV_per_atom_in_ranges_from_the_fermi_level": {"−1.5 to 0 eV": 0.89, "−0.3 to 0 eV": 0.72, "0 to 0.3 eV": 0.57, "0 to 1.5 eV": 0.73}, "shares_at_the_fermi_level_percent": {"Nb 4d": 67, "Pt 5d": 15, "Rh 4d": 6, "the rest": 12}, "states_at_the_fermi_level_per_eV_per_atom_of_its_element": {"Nb 4d": 0.89, "Rh 4d": 0.32, "Pt 5d": 0.27}}, "structure": {"cell": {"a": 2.809, "c": 16.24}, "sites": [["Nb", "2g", 0, 0, 0.1195], ["Nb", "2g", 0, 0, 0.3733], ["Rh", "1c", 0.5, 0.5, 0], ["Pt", "1d", 0.5, 0.5, 0.5], ["Pt", "2h", 0.5, 0.5, 0.2481]], "relaxed_in": "r²SCAN", "starting_structure": "a calculated one from the Alexandria database"}, "ground_state": {"method": "r²SCAN", "program": "our DFT code", "energy_above_hull_meV_per_atom": 20, "magnetic_order": "none"}, "notes_on_the_results": {"notes": ["Within 1.5 eV of the Fermi level the density of states, per eV and atom and averaged over about 0.1 eV, is highest (1.10) at −1.05 eV. Within 1.5 eV of the Fermi level it is lowest (0.55) at +0.25 eV.", "The remaining notes are on the crystal's structure and ground state.", "The crystal lies 20 meV per atom above another structure of this formula, one from OQMD in space group C2/m."]}, "run_times": {"this_property": ["Our DFT code, r²SCAN single point with density of states (8 atoms, 507 k-points, 2,116-point k-mesh for the density of states): 14 s on 16 vCPUs (AMD EPYC)."]}}